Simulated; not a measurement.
{"formula": "BaSrAuSi3", "space_group": "Fmmm", "property": "plasma frequency and Fermi velocity", "method": {"name": "r²SCAN", "program": "The DFT code and BoltzTraP2 26.3.1", "known_error": "In our tests on 28 metals, its plasma frequencies missed the measured ones by 13% in the median and were mostly too high, most of all in the magnets Fe and FeSn, at 1.7 and 2.6 times the measured."}, "notes": ["BoltzTraP2 interpolated the bands from 320 irreducible k-points. The sums over the Fermi surface are at 300 K, without spin–orbit coupling. The plasma frequency is Drude's, unscreened. All electrons are taken to have one mean free path λ, which isn't calculated. Correlations that make electrons heavier are left out."], "values": {"plasma_frequency_eV": 1.59, "rms_fermi_velocity_1e5_m_per_s": 4.36, "resistivity_times_mean_free_path_1e-16_ohm_m2": 86.4, "lowest_plasma_frequency_eV": 1.23, "highest_plasma_frequency_eV": 1.75, "resistivity_times_mean_free_path_along_best_axis_1e-16_ohm_m2": 69.2, "resistivity_times_mean_free_path_along_worst_axis_1e-16_ohm_m2": 149}, "structure": {"cell": {"a": 8.45, "b": 9.748, "c": 14.563}, "sites": [["Ba", "8h", 0, 0.2478, 0], ["Sr", "8f", 0.25, 0.25, 0.25], ["Au", "8i", 0, 0, 0.3314], ["Si", "8i", 0, 0, 0.1636], ["Si", "16n", 0.2457, 0, 0.0827]], "relaxed_in": "r²SCAN", "starting_structure": "a calculated one from the Open Quantum Materials Database"}, "ground_state": {"method": "r²SCAN", "program": "dft", "energy_above_hull_meV_per_atom": 6, "magnetic_order": "none"}, "notes_on_the_results": {"notes": ["The plasma frequency is 1.75 eV along a, 1.74 along c and 1.23 along b, with a root mean square of 1.59. On their own k-mesh, these sums have 0.13 states per eV and atom at the Fermi level.", "The resistivity times λ is 69.2 × 10⁻¹⁶ Ω m² along c, 73.7 along a and 149 along b, with a harmonic mean of 86.4."]}, "run_times": {"this_property": ["r²SCAN single point with band energies, 5 runs (12 atoms, 144 k-points): from 10 s (bands at 48 k-points) to 23 s (bands at 320 k-points) on 16 vCPUs (AMD EPYC), summing to 84 s.", "BoltzTraP2, band interpolation and Boltzmann transport, 3 runs (12 atoms, 5 bands): from 3 s (48 irreducible k-points) to 3 s (320 irreducible k-points) on 4 vCPUs (Intel Xeon), summing to 9 s.", "Together these used 23 vCPU-minutes."]}}